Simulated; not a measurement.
{"formula": "Fe2MnGa", "space_group": "I4/mmm", "property": "magnetic ground state among collinear orders", "method": {"name": "r²SCAN", "program": "dft", "known_error": "On metals of V to Ni other than oxides and halides in our tests, it told rightly whether a magnet has a net moment or is an antiferromagnet in 82 of 96, made strong magnets' net moments 14% too large on average, and gave moments to 13 of 22 that have no magnetic order. Its competing phases and elements may have used any of our builds. Put on one zero, their energies agreed within 0.13 meV per atom in nine of ten, but about one magnetic run in fifty ended in another state."}, "notes": ["The moments are spins alone, and a site's is that within a sphere whose radius is about 0.4 of its atom's shortest bond.", "Moments that are too large can reverse the polarisation's sign, as they do in iron.", "r²SCAN puts the magnetic metals Cr, Fe and Co too low in energy beside many of their compounds, so one that has been made can seem unstable, most of all where that element is among its competing phases.", "In our tests r²SCAN made most magnetic metals' net moments too large, a few by over half. A weak moment can be several times too large, and even a large one may not be real."], "caution": "Some of these results are doubtful; see the notes after them.", "values": {"magnetic_order": "ferromagnetic", "kind_of_order_is_decided_in_this_method": false, "net_moment_μB_per_formula_unit": 9.03, "magnetisation_T": 2.0, "site_moments_μB": {"Fe": 2.89, "Mn": 3.51, "Ga": -0.13}, "spin_polarisation_at_fermi_level_percent": -66, "list_of_orders": [{"order": "parallel spins", "energy_meV_per_magnetic_atom": 0}, {"order": "spins opposed in none of the Fe–Fe pairs at 2.56 Å and half of the Fe–Mn pairs at 2.69 Å", "energy_meV_per_magnetic_atom": 6.2}, {"order": "Fe opposed to Mn (spins opposed in none of the Fe–Fe pairs at 2.56 Å and all of the Fe–Mn pairs at 2.69 Å)", "energy_meV_per_magnetic_atom": 44}, {"order": "spins opposed in all of the Fe–Fe pairs at 2.56 Å and half of the Fe–Mn pairs at 2.69 Å (1.8 to 2.8 μB on Fe)", "energy_meV_per_magnetic_atom": 255}]}, "structure": {"cell": {"a": 3.638, "c": 7.932}, "sites": [["Fe", "4d", 0, 0.5, 0.25], ["Mn", "2a", 0, 0, 0], ["Ga", "2b", 0, 0, 0.5]], "relaxed_in": "r²SCAN", "starting_structure": "a calculated one from the Materials Project"}, "ground_state": {"method": "r²SCAN", "program": "dft", "energy_above_hull_meV_per_atom": 88}, "notes_on_the_results": {"notes": ["By their coarse meshes of k-points, the list's energies can be several meV off.", "The polarisation is averaged over about 0.1 eV, and is negative since it favours the minority spin.", "The magnetic order is undecided, since the lowest states are too close to rank with confidence. One of them has opposed spins and no net moment, and the values are for another.", "This is the lowest state found from 14 collinear starts. The list's distances and energies, per Fe or Mn atom, are from rougher runs with fewer k-points, on the structure relaxed from parallel spins. With the two compared states relaxed and with the full k-points, the best other state lies 0.4 meV per Fe or Mn atom higher. The list leaves out further states, from +129 up.", "By our own fit to the orders' energies, the couplings compete. So a non-collinear order, which this search leaves out, may be lower.", "The best other state, which lay at +6.2 meV per Fe or Mn atom in the rougher runs, has relaxed into a structure that differs from the ground state's by a strain of up to 2.3%. A start with parallel spins that is relaxed from there reaches no clearly lower form."]}}